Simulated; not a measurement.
{"formula": "CuAg3In", "space_group": "P-1", "property": "plasma frequency and Fermi velocity", "method": {"name": "r²SCAN", "program": "The DFT code and BoltzTraP2 26.3.1", "known_error": "In our tests on 28 metals, its plasma frequencies missed the measured ones by 13% in the median and were mostly too high, most of all in the magnets Fe and FeSn, at 1.7 and 2.6 times the measured."}, "notes": ["BoltzTraP2 interpolated the bands from 14564 irreducible k-points. The sums over the Fermi surface are at 300 K, without spin–orbit coupling. The plasma frequency is Drude's, unscreened. All electrons are taken to have one mean free path λ, which isn't calculated. Correlations that make electrons heavier are left out."], "structure": {"cell": {"a": 5.175, "b": 5.918, "c": 5.991, "alpha": 103.75, "beta": 91.88, "gamma": 105.98}, "sites": [["Cu", "1a", 0, 0, 0], ["Cu", "1c", 0, 0.5, 0], ["Ag", "2i", 0.1968, 0.3937, 0.3754], ["Ag", "2i", 0.2039, 0.8932, 0.3743], ["Ag", "2i", 0.3689, 0.7917, 0.8067], ["In", "2i", 0.3628, 0.2847, 0.7946]], "relaxed_in": "r²SCAN", "starting_structure": "a calculated one from the Alexandria database"}, "values": {"plasma_frequency_eV": 7.1, "rms_fermi_velocity_1e5_m_per_s": 11.1, "resistivity_times_mean_free_path_1e-16_ohm_m2": 11.4, "lowest_plasma_frequency_eV": 6.74, "highest_plasma_frequency_eV": 7.45, "resistivity_times_mean_free_path_along_best_axis_1e-16_ohm_m2": 10.4, "resistivity_times_mean_free_path_along_worst_axis_1e-16_ohm_m2": 12.6}, "ground_state": {"method": "r²SCAN", "program": "dft", "energy_above_hull_meV_per_atom": 64, "magnetic_order": "none"}, "notes_on_the_results": {"notes": ["The plasma frequency is 7.45 eV at 14° from the normal to the ac plane, 7.07 at 4° from the normal to the bc plane and 6.74 at 3° from c, with a root mean square of 7.10. On their own k-mesh, these sums have 0.27 states per eV and atom at the Fermi level.", "The resistivity times λ is 10.4 × 10⁻¹⁶ Ω m² at 18° from b, 11.3 at 3° from the normal to the bc plane and 12.6 at 4° from c, with a harmonic mean of 11.4."]}, "run_times": {"this_property": ["r²SCAN single point with band energies, 32 runs (10 atoms, 280 k-points): from 16 s to 64 s (both of those: bands at 857 k-points) on 16 vCPUs, summing to 19 min.", "BoltzTraP2, band interpolation and Boltzmann transport, 3 runs (10 atoms, 6 bands): from 12 s (242 irreducible k-points) to 24 s (1,822 irreducible k-points) on 4 vCPUs, summing to 49 s.", "BoltzTraP2, band interpolation and Boltzmann transport, 2 runs (10 atoms, 6 bands): 61 s (5,306 irreducible k-points) and 12 min (14,564 irreducible k-points) on 32 vCPUs (Intel Xeon).", "Together these used 12 vCPU-hours."]}}